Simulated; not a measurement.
{"formula": "La6Rh2In", "space_group": "C2/m", "property": "relaxed structure and formation energy", "method": {"name": "r²SCAN", "program": "dft", "known_error": "On alloys and other crystals with few anions or none in our tests, it missed measured formation enthalpies by 0.05 eV per atom and volumes by 1.5% on average. Its competing phases and elements may have used any of our builds. Put on one zero, their energies agreed within 0.13 meV per atom in nine of ten, but about one magnetic run in fifty ended in another state."}, "notes": ["The hull is built from a list of measured and predicted phases of these elements, in the same method. Most of those were relaxed by a learned potential and then loosely by DFT, which in a few left the potential's cell as it was.", "In our tests the cohesive energies of 22 transition metals missed by 0.4 eV per atom on average, and a compound carries its elements' errors in proportion.", "The states at the Fermi level are averaged over about 0.1 eV.", "A label such as La1 counts that element's sites, in the structure's order.", "The formation energy is relative to double hcp La, fcc Rh and tetragonal In.", "Our list of phases has no other structure of this formula, so none was compared."], "structure": {"cell": {"a": 11.089, "b": 5.153, "c": 9.409, "beta": 96.36}, "sites": [["La", "4i", 0.0856, 0, 0.3616], ["La", "4i", 0.3012, 0, 0.8887], ["La", "4i", 0.3937, 0, 0.3288], ["Rh", "4i", 0.2583, 0, 0.6177], ["In", "2a", 0, 0, 0]], "relaxed_in": "r²SCAN", "before_relaxation": {"source": "a calculated one from the Alexandria database", "space_group": "C2/m", "cell": {"a": 11.219, "b": 5.082, "c": 9.382, "beta": 95.29}, "sites": [["La", "4i", 0.0879, 0, 0.3597], ["La", "4i", 0.3017, 0, 0.8933], ["La", "4i", 0.3943, 0, 0.3256], ["Rh", "4i", 0.2565, 0, 0.6141], ["In", "2a", 0, 0, 0]]}}, "values": {"formation_energy_eV_per_atom": -0.528, "energy_above_hull_meV_per_atom": 60, "cohesive_energy_eV_per_atom": 4.62, "band_gap_eV": 0.0, "states_at_fermi_level_per_eV_per_atom": 0.79, "unenhanced_sommerfeld_coefficient_mJ_per_K2_per_mol_of_atoms": 1.85, "density_g_per_cm3": 7.17, "volume_Å3_per_atom": 29.68, "magnetic_order": "none", "dimensions_of_bonding": 3, "is_polar": false, "nearest_neighbours_Å": {"La–Rh": 2.54, "La–In": 3.43}, "neighbours": {"La1": "3 Rh (1 at 2.91 and 2 at 3.10 Å), 8 La at 3.33 to 3.88 Å and 1 In at 3.43 Å [1 more Rh at 3.84 Å]", "La2": "1 Rh at 2.54 Å, 3 In (2 at 3.48 and 1 at 3.61 Å) and 6 La (2 at 3.58, 2 at 3.80 and 2 at 3.81 Å)", "La3": "4 Rh (2 at 3.15, 1 at 3.25 and 1 at 3.84 Å) and 8 La at 3.33 to 3.88 Å", "Rh": "9 La (1 at 2.54, 6 at 2.91 to 3.25 and 2 at 3.84 Å) and 2 Rh at 3.39 Å", "In": "8 La (2 at 3.43, 4 at 3.48 and 2 at 3.61 Å) [distorted cube]"}, "lowest_mixture_of_other_formulas": [{"formula": "La15Rh5In2", "space_group": "R3m", "share_of_atoms": 0.556, "formation_energy_eV_per_atom": -0.576, "structure_is_by_analogy": true}, {"formula": "La8RhIn3", "space_group": "P6_3mc", "share_of_atoms": 0.242, "formation_energy_eV_per_atom": -0.547, "structure_is_by_analogy": true}, {"formula": "La5Rh3", "space_group": "P-1", "share_of_atoms": 0.202, "formation_energy_eV_per_atom": -0.67, "structure_is_from": "Alexandria"}], "energy_above_that_mixture_meV_per_atom": 60}, "notes_on_the_results": {"notes": ["DFT reaches this structure both by itself and after a learned potential has taken the relaxation's first steps. No distortion of lower symmetry was looked for, except any that an order of spins or orbitals brings, so the crystal may be unstable against one.", "No lower state came from starting with parallel or opposed spins."]}, "run_times": {"relaxation_and_ground_state": ["The learned potential PET-MAD, first guess at the structure, which DFT may not use (9 atoms): 17 s on 4 vCPUs (AMD EPYC).", "r²SCAN single point, 4 runs (9 atoms): from 12 s (128 k-points, light settings) to 58 s (50 k-points, spin-polarised) on 4 vCPUs (AMD EPYC), summing to 1.9 min.", "r²SCAN single point, 9 runs: from 12 s (9 atoms, 128 k-points, spin-polarised, light settings) to 50 s (18 atoms, 80 k-points, spin-polarised, light settings) on 16 vCPUs (AMD EPYC), summing to 3.0 min.", "r²SCAN relaxation, 4 runs (9 atoms): from 10 s (72 k-points, 5 steps) to 1.7 min (160 k-points, spin-polarised, 10 steps) on 16 vCPUs (AMD EPYC), summing to 3.4 min.", "r²SCAN single point with band energies (9 atoms, 180 k-points, bands at 234 k-points): 20 s on 16 vCPUs (AMD EPYC).", "Together these used 2.0 vCPU-hours."]}}